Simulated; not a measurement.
{"formula": "FePd5Au2", "space_group": "I4/mmm", "property": "magnetic ground state among collinear orders", "method": {"name": "r²SCAN", "program": "dft", "known_error": "On metals of V to Ni other than oxides and halides in our tests, it told rightly whether a magnet has a net moment or is an antiferromagnet in 82 of 96, made strong magnets' net moments 14% too large on average, and gave moments to 13 of 22 that have no magnetic order. Its competing phases and elements may have used any of our builds. Put on one zero, their energies agreed within 0.13 meV per atom in nine of ten, but about one magnetic run in fifty ended in another state."}, "notes": ["The moments are spins alone, and a site's is that within a sphere whose radius is about 0.4 of its atom's shortest bond.", "A label such as Pd1 counts that element's sites, in the structure's order.", "The values with spin–orbit coupling rest on a further run, with no atom moved and the spins started along c. All the others leave it out.", "Moments that are too large can reverse the polarisation's sign, as they do in iron.", "r²SCAN puts the magnetic metals Cr, Fe and Co too low in energy beside many of their compounds, so one that has been made can seem unstable, most of all where that element is among its competing phases.", "In our tests r²SCAN made most magnetic metals' net moments too large, a few by over half. A weak moment can be several times too large, and even a large one may not be real."], "caution": "Some of these results are doubtful; see the notes after them.", "structure": {"cell": {"a": 5.627, "c": 7.74}, "sites": [["Fe", "2a", 0, 0, 0], ["Pd", "2b", 0, 0, 0.5], ["Pd", "8f", 0.25, 0.25, 0.25], ["Au", "4c", 0, 0.5, 0]], "relaxed_in": "r²SCAN", "starting_structure": "a calculated one from the Alexandria database"}, "values": {"magnetic_order": "ferromagnetic", "kind_of_order_is_decided_in_this_method": true, "net_moment_μB_per_formula_unit": 4.64, "magnetisation_T": 0.44, "site_moments_μB": {"Fe": 3.6, "Pd1": 0.12, "Pd2": 0.24, "Au": 0.05}, "spin_polarisation_at_fermi_level_percent": -55, "with_spin_orbit": {"sizes_of_spin_moments_μB": {"Fe": 3.59, "Pd": {"from": 0.01, "to": 0.19}}, "net_spin_moment_μB_per_formula_unit": 4.27}, "without_it_on_the_same_k_points": {"sizes_of_spin_moments_μB": {"Fe": 3.59, "Pd": {"from": 0.03, "to": 0.2}}, "net_spin_moment_μB_per_formula_unit": 4.36}, "list_of_orders": [{"order": "parallel spins", "energy_meV_per_magnetic_atom": 0}, {"order": "spins opposed in all of the Fe–Fe pairs at 5.54 Å and none at 5.64 Å", "energy_meV_per_magnetic_atom": 9.9}, {"order": "spins opposed in 1/4 of the Fe–Fe pairs at 5.54 Å and 1/4 at 5.64 Å", "energy_meV_per_magnetic_atom": 28}, {"order": "spins opposed in half of the Fe–Fe pairs at 5.54 Å and half at 5.64 Å", "energy_meV_per_magnetic_atom": 33}]}, "ground_state": {"method": "r²SCAN", "program": "dft", "energy_above_hull_meV_per_atom": 48}, "notes_on_the_results": {"notes": ["By their coarse meshes of k-points, the list's energies can be several meV off.", "The polarisation is averaged over about 0.1 eV, and is negative since it favours the minority spin.", "This is the lowest state found from six collinear starts. The list's distances and energies, per Fe, are from rougher runs with fewer k-points, on the structure relaxed from parallel spins. With the two compared states relaxed and with the full k-points, the best other state lies 6.2 meV per Fe higher. The list leaves out further states, from +40 up."]}}